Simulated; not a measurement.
{"formula": "Rb6SrCl8", "space_group": "Fm-3m", "property": "band gap", "method": {"name": "HSE06, without phonons or spin–orbit coupling, but for the values that name the coupling", "program": "dft"}, "structure": {"cell": {"a": 13.05}, "sites": [["Rb", "24d", 0, 0.25, 0.25], ["Sr", "4a", 0, 0, 0], ["Cl", "8c", 0.25, 0.25, 0.25], ["Cl", "24e", 0.2214, 0, 0]], "relaxed_in": "r²SCAN+rVV10", "starting_structure": "a calculated one from the Alexandria database"}, "values": {"band_gap_eV": 6.45, "gap_type": "direct", "valence_top_at": "Γ", "conduction_bottom_at": "Γ", "least_direct_gap_eV": 6.45, "band_gap_with_spin_orbit_eV": 6.4}, "ground_state": {"method": "r²SCAN+rVV10", "program": "dft", "energy_above_hull_meV_per_atom": 24, "band_gap_eV": 5.66, "magnetic_order": "none"}, "notes_on_the_results": {"notes": ["The gap with spin–orbit coupling is HSE06's, less the 0.05 eV that the coupling takes from the gap in r²SCAN on this structure."], "on_the_method": {"known_error": "In our tests on 19 halides to which it gave over 6 eV, HSE06 was 2 eV narrower than the measured gap on average."}}, "run_times": {"this_property": ["HSE06 single point with band energies (15 atoms, 2×2×2 k-mesh, bands at 1 k-point): 8 s on 16 vCPUs (Intel Xeon).", "r²SCAN single point, 2 runs (15 atoms): 6 s (4×4×4 k-mesh) and 8 s (16 k-points) on 4 vCPUs (AMD EPYC).", "r²SCAN single point with band energies, 2 runs (15 atoms, 16 k-points): 5 s (bands at 5 k-points) and 9 s (bands at 22 k-points) on 4 vCPUs (AMD EPYC).", "r²SCAN+SOC single point with band energies (15 atoms, 16 k-points, with a search for the band edges over many further k-points): 10 s on 16 vCPUs (Intel Xeon).", "Together these used 6.7 vCPU-minutes.", "Of these, the runs added for a study of the band edges with spin–orbit coupling (methods run: r²SCAN, r²SCAN+SOC) used 4.5 vCPU-minutes.", "A calculation may also rest on runs that weren't added for it."]}}